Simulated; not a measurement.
{"formula": "GaMo4Se8", "space_group": "F-43m", "property": "vacancy", "of": {"defect": "Se vacancy", "site": ["Se", "16e", 0.1361, 0.1361, 0.1361], "charge": 0}, "method": {"name": "r²SCAN supercell, relaxed in a fixed cell", "program": "dft", "known_error": "In 25 pure metals the vacancy's energy was 0.3 eV from the measured one on average and up to 1.1 eV off, and five vacancies other than O's in compounds with a gap were 0.2 to 1.1 eV too low; no alloy or metallic compound was checked, and of magnetic compounds only two oxides, whose O vacancies were 0.3 and 0.9 eV too high."}, "notes": ["It is in a ferromagnetic supercell of 65 atoms that repeats every 10.3 Å.", "In the compound the chemical potential of Se is at most its element's, and wherever it is lower, the vacancy costs less by as much.", "Only the neutral defect was calculated, though in a crystal with a gap a charged one may cost less.", "An element's sites are numbered in the order in which the structure lists them.", "The remaining notes are on the crystal's structure and ground state.", "r²SCAN can choose the wrong magnetic order, or give one to a crystal that really has none."], "caution": "The crystal's structure or ground state is in some doubt; see the notes after the results.", "values": {"formation_energy_with_its_atom_put_in_its_element_eV": 3.2, "the_same_with_no_atom_moved_eV": 3.7, "element_as": "trigonal Se (space group P3_121)", "change_of_net_moment_muB": 0.0}, "structure": {"cell": {"a": 10.252}, "sites": [["Ga", "4a", 0, 0, 0], ["Mo", "16e", 0.4007, 0.4007, 0.4007], ["Se", "16e", 0.1361, 0.1361, 0.1361], ["Se", "16e", 0.6352, 0.6352, 0.6352]], "relaxed_in": "r²SCAN", "starting_structure": "a measured one from the Crystallography Open Database"}, "ground_state": {"method": "r²SCAN", "program": "dft", "energy_above_hull_meV_per_atom": 15, "magnetic_order": "ferromagnetic", "kind_of_order_is_decided_in_this_method": false}, "notes_on_the_results": {"notes": ["Of the sites that DFT relaxed, the cheapest is Se1.", "Relaxing moves the nearest atoms: 1 Ga by 0.62 Å inwards; 3 Mo by up to 0.15 Å outwards.", "The crystal's gap in r²SCAN is 0.29 eV, and the vacancy leaves no level deep in it, and no free electrons or holes. Its filled levels lie in the valence band or near it, so any electrons that it frees lie that low, which doesn't rule out a deep donor.", "The vacancy is set against the supercell relaxed without it, which lies 0.07 eV under the undistorted crystal. A learned potential (PET-OMat) gave DFT its first guesses, and found no other low minimum by pushing the atoms around this vacancy. From the undistorted crystal, DFT reached the same energy. Also relaxed: another Se1, 0.03 eV higher (its largest move is Ga's 0.57 Å); Se2, 0.37 eV higher (its largest move is Mo's 0.14 Å); another Se2, 0.39 eV higher (its largest move is Mo's 0.22 Å).", "The remaining notes are on the crystal's structure and ground state.", "The magnetic order is undecided, since the lowest states are too close to rank with confidence.", "A distortion to a lower symmetry strains the crystal by up to 0.9% and shifts atoms by up to 0.05 Å, which is averaged out in the structure that is given.", "In r²SCAN, a gap as narrow as this crystal's is often half the real one, or less."]}, "run_times": {"this_property": ["The learned potential PET-OMat, relaxations of a supercell with a vacancy (64 atoms, 4 defect positions): 58 s on 16 vCPUs (AMD EPYC).", "r²SCAN relaxation in a fixed cell, 7 runs (12 k-points, spin-polarised): from 3.7 min (65 atoms, 7 steps) to 12 min (64 atoms, 15 steps) on 16 vCPUs, summing to 49 min.", "r²SCAN single point, 8 runs (spin-polarised): from 35 s (13 atoms, 180 k-points) to 5.0 min (64 atoms, 36 k-points) on 16 vCPUs (AMD EPYC), summing to 23 min.", "r²SCAN single point (13 atoms, 60 k-points, spin-polarised): 37 s on 4 vCPUs (AMD EPYC).", "Together these used 19 vCPU-hours.", "Its runs, timed or not, include those on the perfect crystal, but not any shared ones behind its element's energy."]}}